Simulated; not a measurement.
{"formula": "VSe", "space_group": "P6_3/mmc", "property": "electric field gradients and quadrupole couplings", "method": {"name": "r²SCAN", "program": "dft", "known_error": "In our tests on 74 crystals, none a known magnet or with a U, 83 quadrupole couplings lay typically 10% from the measured ones, but small ones can be far off, and in four salts with nearly degenerate d orbitals Fe's Mössbauer splittings were mostly 1.6 to 3 times too large."}, "notes": ["The gradients are for atoms at rest. Vzz is the tensor's principal value of largest size. A coupling is the size of eQVzz/h, for the isotope's tabulated quadrupole moment Q (Stone, IAEA, INDC(NDS)-0833, 2021).", "The gradients are those of the magnetic state, whose order, uneven filling of the orbitals or slight distortion can give a site a gradient or an asymmetry that the structure's symmetry forbids. Where it makes a site's atoms differ, the largest is given. An NQR line leaves out the hyperfine field of that order, which would split it.", "The remaining notes are on the crystal's structure and ground state.", "A non-collinear magnetic order, of which none was calculated, may be lower.", "r²SCAN can choose the wrong magnetic order, or give one to a crystal that really has none."], "caution": "The crystal's structure or ground state is in some doubt; see the notes after the results.", "values": {"sites": {"V": {"Vzz_1e21_V_per_m2": -1.09, "asymmetry": 0.16, "Vzz_axis": "at 50° to its shortest bond (to Se)", "isotope": "51V", "quadrupole_coupling_size_MHz": 1.37, "highest_NQR_line_MHz": 0.293}, "Se": {"Vzz_1e21_V_per_m2": 2.31, "asymmetry": 0.57}}}, "structure": {"cell": {"a": 3.75, "c": 6.048}, "sites": [["V", "2a", 0, 0, 0], ["Se", "2c", "1/3", "2/3", 0.25]], "relaxed_in": "r²SCAN", "starting_structure": "a measured one from the Crystallography Open Database"}, "ground_state": {"method": "r²SCAN", "program": "dft", "energy_above_hull_meV_per_atom": 0, "magnetic_order": "antiferromagnetic"}, "notes_on_the_results": {"notes": ["By Löwdin's projections, V's d orbitals hold 3.83 electrons, and dxy + dx²−y² − (dxz + dyz)/2 − dz² is −0.03, with z along the axis of Vzz. These counts move charge from anions to cations, so they compare only between sites with like neighbours, and to about 0.03 electron. A positive imbalance makes Vzz more positive, but uneven p orbitals, which aren't counted, often outweigh it.", "The remaining notes are on the crystal's structure and ground state.", "Its volume ends 11% larger than in the measured structure from which it began, which is beyond the usual error.", "In its magnetic order, a distortion strains the crystal by up to 0.9% and shifts atoms by up to 0.08 Å, which is averaged out in the structure that is given.", "Without a U, the gap in r²SCAN of a compound with moments on an open d shell can be several times too narrow."]}, "run_times": {"this_property": ["r²SCAN single point with electric field gradients (16 atoms, 216 k-points, spin-polarised): 15 s on 16 vCPUs (AMD EPYC).", "r²SCAN single point (16 atoms, 216 k-points, spin-polarised): 21 s on 16 vCPUs (AMD EPYC).", "Together these used 9.6 vCPU-minutes."]}}